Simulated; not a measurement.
{"formula": "NaSm2IrO6", "space_group": "P2_1/c", "property": "magnetic ordering temperature, exchange couplings and magnons", "method": {"name": "r²SCAN fit to collinear orders' energies, with a classical Monte Carlo", "program": "Our DFT code and UppASD 6.0.2", "known_error": "On insulators in our tests, it came within a quarter of the measured ordering temperature for 8 of 17, and was mostly too high."}, "notes": ["These values belong to the calculated collinear order, which may well not be the real one, and another order would have others.", "The couplings are from the energies of collinear orders, with the relaxed crystal held. 17 runs were made, in cells of up to 40 atoms. The k-meshes have 36 to 72 points.", "The model leaves out anisotropy, which can hold a collinear order against a small gain.", "The Curie–Weiss temperature is much rougher than an ordering temperature, and can have the wrong sign where couplings compete.", "A coupling's neighbours are the number of such pairs that an atom of its first site has, on average.", "With the same couplings, quantum spins S would have mean-field and Curie–Weiss temperatures (S + 1)/S times as large as these classical ones.", "The values leave out spin–orbit coupling.", "The remaining notes are on the crystal's structure and ground state.", "Sm is calculated as trivalent, with its 4f electrons held in the core, so their moment and levels are left out. Its PAW file is pslibrary's, regenerated with an added f projector that was set by agreement with VASP.", "Sm's empty 4f level may really lie below the conduction band, and narrow the gap.", "The ground state's values with spin–orbit coupling are our DFT code's without it, plus the changes that VASP finds in r²SCAN, since our DFT code can't add it with our PAW files that hold 4f electrons in the core.", "The magnetic orders were compared without spin–orbit coupling, which is strong on Ir, and can change which is lowest.", "r²SCAN can choose the wrong magnetic order, or give one to a crystal that really has none."], "caution": "Some of these results are doubtful; see the notes after them.", "values": {"neel_temperature_without_4f_moments_K": null, "mean_field_temperature_without_4f_moments_K": null, "curie_weiss_temperature_without_4f_moments_K": 4.0, "model_keeps_the_order": false, "magnon_bandwidth_meV": null, "mean_spins_with_what_they_induce_μB": {"Ir": 2.0}, "chief_couplings": [{"pair": "Ir–Ir", "distance_Å": 5.45, "neighbours": 2, "spins": "opposed", "J_meV": 0.91}, {"pair": "Ir–Ir", "distance_Å": 5.55, "neighbours": 4, "spins": "opposed", "J_meV": -1.46}, {"pair": "Ir–Ir", "distance_Å": 5.7, "neighbours": 4, "spins": "parallel", "J_meV": 3.02}, {"pair": "Ir–Ir", "distance_Å": 5.87, "neighbours": 2, "spins": "parallel", "J_meV": -3.43}, {"pair": "Ir–Ir", "distance_Å": 8.01, "neighbours": 2, "spins": "opposed", "J_meV": -0.07}]}, "structure": {"cell": {"a": 5.448, "b": 5.865, "c": 9.416, "beta": 123.02}, "sites": [["Na", "2a", 0, 0, 0], ["Sm", "4e", 0.2219, 0.0755, 0.7432], ["Ir", "2d", 0.5, 0, 0.5], ["O", "4e", 0.1446, 0.1739, 0.4447], ["O", "4e", 0.2752, 0.7203, 0.4319], ["O", "4e", 0.3878, 0.0523, 0.2633]], "relaxed_in": "r²SCAN", "starting_structure": "a measured one from the Crystallography Open Database"}, "ground_state": {"method": "r²SCAN", "program": "our DFT code", "energy_above_hull_meV_per_atom": 5, "magnetic_order_without_4f_moments": "antiferromagnetic"}, "notes_on_the_results": {"notes": ["They are fitted to E = −Σ J e·e over pairs of unit vectors, so a positive J favours parallel spins. There are 6 couplings, out to 8.0 Å, which take in those of longer bonds. Of the couplings, 1 is too small to tell from none, and taken as none. The fit misses the energies by 0.08 meV per spin, where those energies span 18 meV per spin. The 4f spins of Sm are left out, since those electrons are held in the core. So these results are for the other spins alone. In the real crystal the 4f spins couple to those, which can change the order, its temperature and its magnons, most where the other spins' own couplings are weak.", "All of one atom's couplings add up to: Ir +9.41 meV. In such a sum each counts as positive where it favours this order. In the model, parallel spins lie 4.2 meV per spin above this order, with the structure held.", "Cooled in UppASD, the model ends in a spiral or canted state, 0.74 meV per spin below this order. That gain is 13.7% of the cooled state's energy. In that state the Ir–Ir pairs at 5.70 Å that are parallel in this order have a mean cosine of +0.66, and the Ir–Ir pairs at 5.87 Å that are parallel in this order have a mean cosine of −0.14.", "In a classical Monte Carlo (UppASD) the cooled state orders at 19 K, against 42 K in mean field. Since that state isn't the collinear order that was calculated, neither of its temperatures is given as a value.", "The remaining notes are on the crystal's structure and ground state.", "The ground state's band edges weren't searched for again with spin–orbit coupling, so its gap with that may be too wide.", "Without a U, the gap in r²SCAN of a compound with moments on an open d shell can be several times too narrow.", "By the formula's charges, its Ir has four 5d electrons, and in an octahedron spin–orbit coupling usually leaves such an ion with no moment (J = 0). So the real crystal may well have no moments on Ir, and no order of them. In our tests K₂OsBr₆ and Ba₂YIrO₆ kept their moments even with the coupling, though both are really non-magnetic (Warzanowski et al., doi:10.1103/PhysRevB.108.125120, 2023; and Hammerath et al., arXiv:1707.06027, 2017)."]}, "run_times": {"this_property": ["Our DFT code, r²SCAN single point, 17 runs (spin-polarised): from 10 s (20 atoms, 72 k-points) to 62 s (40 atoms, 36 k-points) on 16 vCPUs, summing to 7.5 min.", "UppASD, classical Heisenberg Monte Carlo temperature scan with the model's ground state (4 spins and 28 couplings per cell, supercells of some thousands of spins): 29 s on 16 vCPUs (AMD EPYC).", "Together these used 2.1 vCPU-hours."]}}